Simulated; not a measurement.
{"formula": "C17H12FN3OS2", "space_group": "P-1", "property": "electric field gradients and quadrupole couplings", "method": {"name": "r²SCAN+rVV10", "program": "dft", "known_error": "In our tests on 74 crystals, 83 quadrupole couplings of various elements lay typically 10% from the measured ones, and within 25% four times in five, though small ones can be far off."}, "notes": ["The gradients are for atoms at rest. Vzz is the tensor's principal value of largest size. A coupling is the size of eQVzz/h, for the isotope's tabulated quadrupole moment Q (Stone, IAEA, INDC(NDS)-0833, 2021). A site's number counts its element's sites in the structure's order.", "Our tests had no ²H, and no ¹⁴N in a molecule. Where water or a CH₃, NH₃ or NH₄ group turns, a measured coupling is an average, and can be far smaller.", "The remaining notes are on the crystal's structure and ground state.", "In a crystal of molecules, the gap in r²SCAN+rVV10 was typically 35 to 45% narrower than by G₀W₀ in our tests."], "caution": "Some of these results are doubtful; see the notes after them.", "structure": {"cell": {"a": 6.292, "b": 10.696, "c": 11.154, "alpha": 98.54, "beta": 94.7, "gamma": 99.62}, "sites": [["C", "2i", 0.0099, 0.3631, 0.321], ["C", "2i", 0.0422, 0.2804, 0.5072], ["C", "2i", 0.1238, 0.3023, 0.3991], ["C", "2i", 0.1482, 0.6828, 0.4595], ["C", "2i", 0.1825, 0.5976, 0.6483], ["C", "2i", 0.2062, 0.8829, 0.237], ["C", "2i", 0.2244, 0.9805, 0.3366], ["C", "2i", 0.2596, 0.6209, 0.5379], ["C", "2i", 0.2957, 0.525, 0.7247], ["C", "2i", 0.3034, 0.2696, 0.0164], ["C", "2i", 0.362, 0.7555, 0.0709], ["C", "2i", 0.3767, 0.1714, 0.0864], ["C", "2i", 0.3891, 0.8584, 0.1817], ["C", "2i", 0.3913, 0.9682, 0.6742], ["C", "2i", 0.4137, 0.3902, 0.8574], ["C", "2i", 0.4259, 0.0551, 0.3812], ["C", "2i", 0.4092, 0.0665, 0.773], ["H", "2i", 0.0737, 0.3814, 0.2367], ["H", "2i", 0.05, 0.8227, 0.2033], ["H", "2i", 0.0817, 0.9965, 0.3807], ["H", "2i", 0.205, 0.6977, 0.3727], ["H", "2i", 0.2763, 0.2753, 0.3783], ["H", "2i", 0.2161, 0.6843, 0.0698], ["H", "2i", 0.2343, 0.9097, 0.6398], ["H", "2i", 0.2646, 0.0841, 0.8143], ["H", "2i", 0.2805, 0.0763, 0.0493], ["H", "2i", 0.3514, 0.1948, 0.182], ["H", "2i", 0.4034, 0.5862, 0.5107], ["H", "2i", 0.4419, 0.1292, 0.4606], ["O", "2i", 0.1328, 0.3087, 0.0238], ["N", "2i", 0.4439, 0.5786, 0.2172], ["N", "2i", 0.4504, 0.3085, 0.9386], ["N", "2i", 0.4874, 0.4981, 0.7072], ["S", "2i", 0.181, 0.4558, 0.8424], ["S", "2i", 0.3378, 0.8212, 0.9282], ["F", "2i", 0.1568, 0.2233, 0.5843]], "relaxed_in": "r²SCAN+rVV10", "starting_structure": "a measured one from the Crystallography Open Database"}, "values": {"sites": {"C1": {"Vzz_1e21_V_per_m2": 3.11, "asymmetry": 0.09}, "C2": {"Vzz_1e21_V_per_m2": -4.52, "asymmetry": 0.81}, "C3": {"Vzz_1e21_V_per_m2": 2.23, "asymmetry": 0.25}, "C4": {"Vzz_1e21_V_per_m2": 2.41, "asymmetry": 0.25}, "C5": {"Vzz_1e21_V_per_m2": -1.79, "asymmetry": 1.0}, "C6": {"Vzz_1e21_V_per_m2": 2.69, "asymmetry": 0.19}, "C7": {"Vzz_1e21_V_per_m2": 2.98, "asymmetry": 0.14}, "C8": {"Vzz_1e21_V_per_m2": 3.15, "asymmetry": 0.16}, "C9": {"Vzz_1e21_V_per_m2": -2.45, "asymmetry": 0.04}, "C10": {"Vzz_1e21_V_per_m2": 3.23, "asymmetry": 0.79}, "C11": {"Vzz_1e21_V_per_m2": 3.17, "asymmetry": 0.93}, "C12": {"Vzz_1e21_V_per_m2": 2.18, "asymmetry": 0.55}, "C13": {"Vzz_1e21_V_per_m2": 2.38, "asymmetry": 0.66}, "C14": {"Vzz_1e21_V_per_m2": 3.07, "asymmetry": 0.09}, "C15": {"Vzz_1e21_V_per_m2": -1.05, "asymmetry": 0.6}, "C16": {"Vzz_1e21_V_per_m2": 3.08, "asymmetry": 0.06}, "C17": {"Vzz_1e21_V_per_m2": 2.64, "asymmetry": 0.23}, "H1": {"Vzz_1e21_V_per_m2": 2.79, "asymmetry": 0.09, "isotope": "2H", "quadrupole_coupling_size_MHz": 0.193, "highest_NQR_line_MHz": 0.149}, "H2": {"Vzz_1e21_V_per_m2": 2.88, "asymmetry": 0.07, "isotope": "2H", "quadrupole_coupling_size_MHz": 0.199, "highest_NQR_line_MHz": 0.152}, "H3": {"Vzz_1e21_V_per_m2": 2.89, "asymmetry": 0.05, "isotope": "2H", "quadrupole_coupling_size_MHz": 0.2, "highest_NQR_line_MHz": 0.153}, "H4": {"Vzz_1e21_V_per_m2": 2.83, "asymmetry": 0.06, "isotope": "2H", "quadrupole_coupling_size_MHz": 0.196, "highest_NQR_line_MHz": 0.15}, "H5": {"Vzz_1e21_V_per_m2": 2.93, "asymmetry": 0.07, "isotope": "2H", "quadrupole_coupling_size_MHz": 0.203, "highest_NQR_line_MHz": 0.156}, "H6": {"Vzz_1e21_V_per_m2": 2.65, "asymmetry": 0.06, "isotope": "2H", "quadrupole_coupling_size_MHz": 0.183, "highest_NQR_line_MHz": 0.14}, "H7": {"Vzz_1e21_V_per_m2": 2.87, "asymmetry": 0.06, "isotope": "2H", "quadrupole_coupling_size_MHz": 0.199, "highest_NQR_line_MHz": 0.152}, "H8": {"Vzz_1e21_V_per_m2": 2.9, "asymmetry": 0.07, "isotope": "2H", "quadrupole_coupling_size_MHz": 0.201, "highest_NQR_line_MHz": 0.154}, "H9": {"Vzz_1e21_V_per_m2": 2.64, "asymmetry": 0.02, "isotope": "2H", "quadrupole_coupling_size_MHz": 0.182, "highest_NQR_line_MHz": 0.138}, "H10": {"Vzz_1e21_V_per_m2": 2.78, "asymmetry": 0.03, "isotope": "2H", "quadrupole_coupling_size_MHz": 0.192, "highest_NQR_line_MHz": 0.145}, "H11": {"Vzz_1e21_V_per_m2": 2.84, "asymmetry": 0.05, "isotope": "2H", "quadrupole_coupling_size_MHz": 0.197, "highest_NQR_line_MHz": 0.15}, "H12": {"Vzz_1e21_V_per_m2": 2.87, "asymmetry": 0.05, "isotope": "2H", "quadrupole_coupling_size_MHz": 0.198, "highest_NQR_line_MHz": 0.151}, "O": {"Vzz_1e21_V_per_m2": -14.1, "asymmetry": 0.15, "isotope": "17O", "quadrupole_coupling_size_MHz": 8.75, "highest_NQR_line_MHz": 2.61}, "N1": {"Vzz_1e21_V_per_m2": -8.47, "asymmetry": 0.57, "Vzz_axis": "at 47° to its shortest bond (to C)", "isotope": "14N", "quadrupole_coupling_size_MHz": 4.18, "highest_NQR_line_MHz": 3.74}, "N2": {"Vzz_1e21_V_per_m2": -8.02, "asymmetry": 0.23, "Vzz_axis": "at 86° to its shortest bond (to C)", "isotope": "14N", "quadrupole_coupling_size_MHz": 3.96, "highest_NQR_line_MHz": 3.2}, "N3": {"Vzz_1e21_V_per_m2": -9.23, "asymmetry": 0.42, "Vzz_axis": "at 46° to its shortest bond (to C)", "isotope": "14N", "quadrupole_coupling_size_MHz": 4.56, "highest_NQR_line_MHz": 3.89}, "S1": {"Vzz_1e21_V_per_m2": 16.0, "asymmetry": 0.69, "isotope": "33S", "quadrupole_coupling_size_MHz": 26.8, "highest_NQR_line_MHz": 14.4}, "S2": {"Vzz_1e21_V_per_m2": -29.2, "asymmetry": 0.56, "isotope": "33S", "quadrupole_coupling_size_MHz": 49.0, "highest_NQR_line_MHz": 25.7}, "F": {"Vzz_1e21_V_per_m2": 27.1, "asymmetry": 0.19}}}, "ground_state": {"method": "r²SCAN+rVV10", "program": "dft", "energy_above_hull_meV_per_atom": 278, "magnetic_order": "none"}, "notes_on_the_results": {"notes": ["By Löwdin's projections, N1's p orbital along the axis of Vzz holds 1.53 electrons, and the two across it 1.12 each on average; N2's p orbital along the axis of Vzz holds 1.55 electrons, and the two across it 1.18 each on average; N3's p orbital along the axis of Vzz holds 1.54 electrons, and the two across it 1.11 each on average. These counts move charge from anions to cations, so they compare only between sites with like neighbours, and to about 0.03 electron. In our tests such counts followed large changes of a gradient, but not always those of about 10%.", "Where the asymmetry is near 1, Vzz's sign and axis say little.", "The remaining notes are on the crystal's structure and ground state.", "Its volume ends 7% smaller than in the measured structure from which it began. The calculation leaves out thermal and zero-point expansion."]}, "run_times": {"this_property": ["r²SCAN+rVV10 single point with electric field gradients (72 atoms, 60 k-points): 60 s on 16 vCPUs (Intel Xeon).", "r²SCAN+rVV10 single point (72 atoms, 60 k-points): 71 s on 16 vCPUs (Intel Xeon).", "Together these used 35 vCPU-minutes."]}}